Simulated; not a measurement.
{"subject": "Diffusion of one W adatom on W(110) with Mg in a quarter of its top layer", "series": ["Adatoms on W(110) with Mg in a quarter of its top layer, in which the adatom changes", "W adatoms on W(110), with a solute in a quarter of its top layer, in which the solute changes"], "substrate": "The cell has Mg₄W₆₀ and one adatom, in 10.95 × 10.95 Å at 109°, and is 22.2 Å high. It was cut from the bcc crystal (a = 3.162 Å in r²SCAN+rVV10), with close-packed rows along x, and its lowest 32 atoms are held. The added element's arrangement is a chosen model, p(2×2), and wasn't compared with others, such as mixed, clustered or misfitted ones. The clean slab was relaxed in each semilocal method, also from one random shake, which found nothing lower by over 0.02 eV. No other reconstruction was tried, whatever the real face does.", "method": {"r²SCAN+rVV10": "Plane-wave PAW in the DFT code, with a cutoff of 450 eV (the middle of a smooth one), 3 × 3 k-points centred on Γ, Gaussian smearing of 0.15 eV extrapolated to zero, and a dipole correction. Spin is collinear, with a free moment. Each site and saddle is converged to 0.03 eV/Å on DFT's own forces, and each saddle's DFT curvature along its path is negative or nearly zero, unless a doubt says otherwise. Forces had an SCF tolerance of 1e-6 eV an atom, which is looser than the default. Each energy had the default, and the program's search for lower electronic states.", "PBEsol": "Converged in the same way at its own lattice constant (-0.2%), with a cutoff of 420 eV. Its points began at r²SCAN+rVV10's, and it had no search of its own for other sites or paths.", "RPBE": "Converged in the same way at its own lattice constant (+1.1%), with a cutoff of 420 eV. r²SCAN+rVV10's points didn't give its barriers, so it had a search of its own, from those paths.", "search": "The learned potential PET-MAD-S v1.6.0 and then PET-OMAD-S v1.0.0, corrected to this case's 33 r²SCAN+rVV10 points, proposed the structures. From 14 unlike places it found 2 sites and traced 5 paths between sites, and 2 exchanges with one surface atom, of which DFT followed the lowest if it came within about 0.6 eV of the hops. Every energy here is DFT's, but which sites a saddle joins, and the stability of each point in other directions, rest on that corrected potential.", "left_out": "The energies have no zero-point or thermal part, and no spin–orbit coupling. The cell is neutral, and the surface has no defects but those named."}, "known_errors": ["No measurement on a strained, capped, alloyed or partly covered metal was compared. Against 87 measured barriers on flat faces, mostly of metals, r²SCAN+rVV10's median error is 26% (0.08 eV), more often too high than too low, which misses our mark of 20%. Between cases that share an adatom or a substrate and differ by over 0.1 eV, it has the right order in 169 of 186 pairs, with a mean error of 47% of the mean difference. The measurements have errors too, and those of different laboratories sometimes differ severalfold. On the 67 that all three have, the median errors are 25% in r²SCAN+rVV10, 26% in PBEsol and 19% in RPBE.", "Against 26 measured adsorption energies of metal atoms, nearly all on metals, r²SCAN+rVV10's median error is 26% (0.53 eV; always guessing the measured median gives 15%), and it binds too strongly in 21. That misses our mark of 10%.", "A harder search from other starts, begun on another potential, was made for 24 random cases of this sort. It changed none of 31 barriers by over 0.03 eV, and 2 more had a value in only one of the searches. Rearranged structures are only met by chance, and it met one over 0.1 eV below the usual search's lowest in 1 of those cases. In one its lowest site was 1.6 eV (20%) higher.", "In 15 random cases on flat metals, two more layers with a finer k-mesh and more vacuum changed barriers by a mean of 0.01 eV (2% of their mean size) and at most 0.03 eV, and adsorption energies by a mean of 0.04 eV (1% or less of their mean size) and at most 0.14 eV. In 1 case the larger cell gave no barrier. In one more the two cells' lowest sites were unlike structures, 2.8 eV apart.", "In 11 random cases on flat metals, a wider cell changed barriers by a mean of 0.01 eV (3% of their mean size) and at most 0.07 eV, and adsorption energies by a mean of 0.04 eV (1% of their mean size) and at most 0.11 eV. In one more the two cells' lowest sites were unlike structures, 1.1 eV apart."], "meanings": "An adsorption energy is from the clean slab and the free atom, and is negative where the atom binds. A barrier for hopping is the highest saddle on the lowest route that was found from the adatom's lowest site to a copy of it, less that site's energy. A structure counts as rearranged, and not as a site, if an atom of the slab has left its place, or if the adatom lies over 2 Å below where it would touch the slab from above (by covalent radii). In an exchange the adatom takes a surface atom's place, and that atom becomes the adatom. Its barrier also counts from the lowest site.", "energies_eV": {"barrier for hopping, in the easiest direction": {"r²SCAN+rVV10": 2.746, "PBEsol": 2.817, "RPBE": 2.639}, "barrier for exchange with a surface atom": {"r²SCAN+rVV10": 2.526, "PBEsol": 2.48}, "adsorption energy": {"r²SCAN+rVV10": -7.087, "PBEsol": -7.873, "RPBE": -6.659}, "energy after an exchange, from the adatom's lowest site": {"r²SCAN+rVV10": -2.189}}, "not_found": ["The barrier for exchange with a surface atom isn't given in RPBE, as its path falls into a lower well on the way, on the corrected potential."], "agreement_between_methods": ["The barrier for hopping spans 0.178 eV among these 3 methods, or 7% of their mean size.", "The adsorption energy spans 1.214 eV among these 3 methods, or 17% of their mean size.", "Of the easiest hop and exchange, exchange is lower in r²SCAN+rVV10 and PBEsol.", "They agree on the sign of each energy that more than one of them gives."], "rates_per_second": {"about": "At 25, 100, 250 and 400 °C, for crossing one copy of that saddle from the site that its barrier counts from, by transition-state theory with no tunnelling or recrossing. Every method takes r²SCAN+rVV10's prefactors, which treat the adatom alone, on a held slab, as a quantum harmonic oscillator. The prefactors haven't been checked against measurements, and an error of 0.1 eV in a barrier changes a rate 49-fold at 25 °C and 5.6-fold at 400 °C.", "hopping, in the easiest direction": {"prefactor": "6.3e12, 6.3e12, 6.2e12, 6.2e12 (from vibrations of 2.9, 3.0 and 5.7 THz at the site, and 1.7 and 4.8 THz across the saddle)", "r²SCAN+rVV10": "2.4e-34, 5.1e-25, 2.2e-14, 1.7e-8", "PBEsol": "1.5e-35, 5.6e-26, 4.5e-15, 5.0e-9", "RPBE": "1.6e-32, 1.4e-23, 2.3e-13, 1.1e-7", "fastest_over_slowest": "1.0e3, 2.5e2, 52, 22"}, "exchange with a surface atom": {"prefactor": "6.3e12, 6.3e12, 6.2e12, 6.2e12 (assumed to be that for hopping in the easiest direction, so these rates may be tenfold off or more)", "r²SCAN+rVV10": "1.3e-30, 4.8e-22, 2.9e-12, 7.6e-7", "PBEsol": "7.6e-30, 2.0e-21, 8.0e-12, 1.7e-6", "fastest_over_slowest": "6, 4.2, 2.8, 2.2"}}, "routes_in_r²SCAN+rVV10": {"barrier for hopping, in the easiest direction": "Routes of this height span the whole plane. On the corrected potential one of them has 2 moves, of 3.3 and 2.1 Å, and advances by (-5.5, 0.0) Å.", "barrier for exchange with a surface atom": "On the corrected potential the Mg atom that is pushed out ends 5.1 Å from where the adatom was."}, "sites_and_saddles_in_r²SCAN+rVV10": {"lowest site": {"place": "0.2 Å from a threefold site", "nearest_neighbours_A": "2 W at 2.48, 1 W at 2.55", "height_over_the_clean_slab's_outermost_atom_A": 1.12, "most_displaced_atom_of_the_slab": "Mg, by 0.10 Å", "adatom's_Bader_charge_e": -0.52, "adatom's_Hirshfeld_moment_muB": 0.0, "change_in_the_work_function_eV": -0.4, "atoms_around_the_adatom_A": "W 0.00 0.00 0.00; W -0.48 -1.60 -1.83; W 1.35 0.99 -1.83; W -1.48 1.05 -1.79; Mg 2.26 -1.60 -1.08; Mg 0.36 3.53 -1.06; Mg -3.21 -1.52 -1.06; W 0.44 -0.31 -3.98"}, "saddle of the hop": {"energy_over_the_lowest_site_eV": 2.746, "place": "0.7 Å from the site atop an atom", "nearest_neighbours_A": "1 W at 2.29", "height_over_the_clean_slab's_outermost_atom_A": 1.39, "most_displaced_atom_of_the_slab": "Mg, by 0.31 Å", "adatom's_Bader_charge_e": -0.4, "adatom's_Hirshfeld_moment_muB": 2.02, "cell's_moment_muB": 1.9, "change_in_the_work_function_eV": -0.35, "adatom's_rough_share_of_the_motion_along_the_path": 0.89, "atoms_around_the_adatom_A": "W 0.00 0.00 0.00; W -0.68 0.09 -2.18; Mg 2.19 0.06 -1.68; W 0.26 -2.47 -2.04; Mg -3.33 0.11 -1.22; W 1.18 2.66 -2.10; W -1.58 2.67 -2.06; W -2.51 -2.48 -2.17"}, "saddle of the exchange": {"energy_over_the_lowest_site_eV": 2.526, "nearest_neighbours_A": "1 W at 2.42, 1 W at 2.43", "height_over_the_clean_slab's_outermost_atom_A": 1.05, "most_displaced_atom_of_the_slab": "Mg, by 2.24 Å, with its neighbours 2 W at 2.83, 1 W at 3.04 Å", "adatom's_Bader_charge_e": -0.37, "adatom's_Hirshfeld_moment_muB": 1.02, "cell's_moment_muB": 0.87, "change_in_the_work_function_eV": -0.57, "adatom's_rough_share_of_the_motion_along_the_path": 0.67, "atoms_around_the_adatom_A": "W 0.00 0.00 0.00; W 1.41 0.85 -1.77; W -0.34 -1.62 -1.77; Mg -2.44 1.72 0.56; W 2.45 -1.74 -1.70; W 0.65 3.41 -1.70; W -3.00 -1.75 -1.70; W 0.62 -0.44 -3.94"}, "end of the exchange": {"energy_over_the_lowest_site_eV": -2.189, "nearest_neighbours_A": "2 W at 2.67, 2 W at 2.69, 2 W at 2.74, 1 W at 3.12, 1 W at 3.16, 1 Mg at 3.18, 1 W at 3.19, 1 W at 3.20", "height_over_the_clean_slab's_outermost_atom_A": -0.62, "most_displaced_atom_of_the_slab": "Mg, by 2.83 Å, with its neighbours 2 W at 2.77, 1 W at 3.04, 1 W at 3.18 Å", "place": "in the place of the atom that it pushed out", "adatom's_Bader_charge_e": -0.15, "adatom's_Hirshfeld_moment_muB": 0.0, "change_in_the_work_function_eV": -0.53, "atoms_around_the_adatom_A": "W 0.00 0.00 0.00; W -2.66 -0.08 -0.10; W -0.81 2.54 -0.09; W 0.89 -2.53 -0.08; W 2.69 0.00 -0.08; W 0.95 1.27 -2.23; W -0.89 -1.32 -2.23; W -1.78 1.26 -2.23; W 1.83 -1.30 -2.22; Mg -1.92 1.35 2.15; W 1.88 2.58 -0.06; W -1.80 -2.64 -0.06"}, "other site 1": {"energy_over_the_lowest_site_eV": 1.327, "nearest_neighbours_A": "1 W at 2.42, 2 W at 2.54, 1 Mg at 2.70", "height_over_the_clean_slab's_outermost_atom_A": 1.15, "most_displaced_atom_of_the_slab": "Mg, by 1.14 Å, with its neighbours 1 W at 2.70, 1 W at 2.85, 1 W at 2.86, 1 W at 2.88, 2 W at 3.03 Å", "adatom's_Bader_charge_e": -0.6, "adatom's_Hirshfeld_moment_muB": 0.0, "change_in_the_work_function_eV": -0.42, "atoms_around_the_adatom_A": "W 0.00 0.00 0.00; W 0.88 1.25 -1.88; W -1.79 0.48 -1.73; W 1.05 -1.53 -1.73; Mg -1.55 -2.19 -0.31; W -0.18 -0.26 -4.01; W -0.11 3.74 -1.89; W 3.57 1.14 -1.89"}}, "in_the_other_searches": {"RPBE": {"lowest site": {"place": "0.2 Å from a threefold site", "nearest_neighbours_A": "2 W at 2.51, 1 W at 2.57", "size_of_the_adatom's_moment_muB": 0.0}, "saddle of the easiest hop": {"place": "0.2 Å from the site atop an atom", "nearest_neighbours_A": "1 W at 2.28", "size_of_the_adatom's_moment_muB": 1.53}}}, "clean_surface": {"work_function_eV": {"r²SCAN+rVV10": 4.59, "PBEsol": 4.5, "RPBE": 4.29}}, "free_atom": {"moment_muB": {"r²SCAN+rVV10": 6.0, "PBEsol": 6.0, "RPBE": 6.0}, "note": "Each is that method's lowest state, while the real atom has 4 unpaired electrons (by ASE's table)."}, "run_times": ["r²SCAN+rVV10 relaxation of a bulk metal in the DFT code (1 atoms): 9 s on 8 vCPUs (AMD EPYC).", "r²SCAN+rVV10 relaxation of a clean slab (64 atoms): 452 s on 16 vCPUs (AMD EPYC).", "search for sites and paths on the learned potential PET-MAD-S v1.6.0 (65 atoms): 1,046 s on 8 vCPUs (AMD EPYC).", "r²SCAN+rVV10 single points that steer the search in the DFT code, 8 runs (65 atoms): 90 to 490 s each on 16 vCPUs (AMD EPYC, AMD EPYC 9755).", "search for sites and paths on the learned potential PET-OMAD-S v1.0.0, corrected to the DFT points so far (65 atoms): 212 s on 16 vCPUs (Intel Xeon).", "search for sites and paths on the learned potential PET-OMAD-S v1.0.0, corrected to the DFT points so far, 13 runs (65 atoms): 136 to 886 s each on 8 vCPUs (AMD EPYC, Intel Xeon).", "r²SCAN+rVV10 points that settle a minimum, and its search for lower states, in the DFT code, 3 runs (65 atoms): 857 to 1,230 s each on 16 vCPUs (Intel Xeon).", "r²SCAN+rVV10 points that settle a saddle, and its search for lower states, in the DFT code, 2 runs (65 atoms): 1,034 to 1,475 s each on 16 vCPUs (AMD EPYC 9755, Intel Xeon 6975P-C).", "r²SCAN+rVV10 single point of a clean slab, with the search for lower states, in the DFT code (64 atoms): 566 s on 16 vCPUs (Intel Xeon).", "r²SCAN+rVV10 states of a free atom in the DFT code (1 atoms): 31 s on 8 vCPUs (AMD EPYC).", "r²SCAN+rVV10 single points for the adatom's vibrations in the DFT code, 2 runs (65 atoms): 163 to 929 s each on 16 vCPUs (AMD EPYC, Intel Xeon).", "PBEsol relaxation of a bulk metal in the DFT code (1 atoms): 8 s on 8 vCPUs (AMD EPYC).", "PBEsol relaxation of a clean slab, 2 runs (64 atoms): 22 to 315 s each on 16 vCPUs (AMD EPYC).", "PBEsol single point of a clean slab, with the search for lower states, in the DFT code (64 atoms): 453 s on 16 vCPUs (Intel Xeon).", "PBEsol states of a free atom in the DFT code (1 atoms): 13 s on 8 vCPUs (AMD EPYC).", "PBEsol points that settle a minimum, and its search for lower states, in the DFT code (65 atoms): 230 s on 16 vCPUs (AMD EPYC).", "PBEsol points that settle a saddle, and its search for lower states, in the DFT code, 2 runs (65 atoms): 790 to 806 s each on 16 vCPUs (AMD EPYC 9755, Intel Xeon).", "RPBE relaxation of a bulk metal in the DFT code (1 atoms): 7 s on 8 vCPUs (AMD EPYC).", "RPBE relaxation of a clean slab, 2 runs (64 atoms): 23 to 275 s each on 16 vCPUs (AMD EPYC).", "RPBE single point of a clean slab, with the search for lower states, in the DFT code (64 atoms): 420 s on 16 vCPUs (Intel Xeon).", "RPBE states of a free atom in the DFT code (1 atoms): 13 s on 8 vCPUs (AMD EPYC).", "RPBE points that settle a minimum, and its search for lower states, in the DFT code, 4 runs (65 atoms): 244 to 880 s each on 16 vCPUs (AMD EPYC, Intel Xeon, Intel Xeon 6975P-C).", "RPBE points that settle a saddle, and its search for lower states, in the DFT code, 3 runs (65 atoms): 328 to 1,216 s each on 16 vCPUs (AMD EPYC, AMD EPYC 9755, Intel Xeon).", "RPBE single points that steer the search in the DFT code, 5 runs (65 atoms): 58 to 375 s each on 16 vCPUs (AMD EPYC, AMD EPYC 9755, Intel Xeon, Intel Xeon 6975P-C).", "RPBE single points that steer the search in the DFT code, 2 runs (65 atoms): 10 to 14 s each on one H100.", "RPBE points that settle a saddle, and its search for lower states, in the DFT code, 2 runs (65 atoms): 36 to 53 s each on one H100.", "r²SCAN+rVV10 single points that steer the search in the DFT code (65 atoms): 20 s on one H100."]}